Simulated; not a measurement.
{"formula": "CsAgCl2", "space_group": "Cmcm", "property": "Seebeck coefficient against doping and temperature", "of": {"carriers": "holes"}, "method": {"name": "Boltzmann equation at a constant relaxation time, on r²SCAN's bands with spin–orbit coupling and without rVV10", "program": "The DFT code and BoltzTraP2 26.3.1", "known_error": "In our only tests with gaps over 1 eV in r²SCAN, on three oxides and TiCoSb, whose gaps reach 2.2 eV, it fell short of all 14 measured coefficients, typically by a third. Our checks add no k-points between the lines that a note describes, so a value can occasionally be off by several times what they show, above all where many bands cross near an edge, as in a supercell."}, "notes": ["Each mass is that of one parabolic band with as many holes and the same conductivity or Seebeck coefficient.", "While one sign of carrier conducts, the coefficient depends on how the relaxation time changes with energy, and not on its length. The second set of values has scattering in proportion to the density of states, which in doped crystals missed measurements by more, nearly always falling short, and sometimes had the wrong sign.", "The highest power factor is sought among the dopings of 10¹⁷ to 10²¹ per cm³ that give the coefficient the carriers' own sign, and leave the Fermi level within 0.5 eV of the gap.", "Doping only moves the Fermi level in the static crystal's bands, which is crude at 10²¹ per cm³. Phonon drag and polarons are left out, and whether the crystal can be so doped or so heated isn't calculated.", "The remaining notes are on the crystal's structure and ground state.", "r²SCAN+rVV10 puts Cu's and Ag's filled d levels too high, so such a compound's gap is typically 1 to 2 eV too narrow, and can close."], "caution": "Some of these results are doubtful; see the notes after them.", "values": {"net_doping_per_cm3": [1e+18, 1e+19, 1e+20, 1e+21], "seebeck_coefficient_microvolt_per_K": {"300 K": [680, 482, 283, 93], "600 K": [739, 541, 342, 146], "900 K": [771, 573, 374, 176]}, "seebeck_coefficient_with_scattering_by_density_of_states_microvolt_per_K": {"300 K": [676, 477, 279, 87], "600 K": [730, 532, 333, 135], "900 K": [758, 560, 361, 161]}, "seebeck_coefficient_by_axis_microvolt_per_K": {"a": {"300 K": [679, 481, 282, 91], "600 K": [734, 536, 337, 138], "900 K": [764, 565, 367, 167]}, "b": {"300 K": [663, 464, 266, 74], "600 K": [718, 520, 322, 127], "900 K": [760, 562, 364, 172]}, "c": {"300 K": [680, 482, 283, 93], "600 K": [740, 542, 343, 147], "900 K": [773, 574, 376, 178]}}, "conductivity_over_relaxation_time_1e18_per_ohm_m_s": {"300 K": [0.018, 0.18, 1.8, 18], "600 K": [0.018, 0.18, 1.8, 17], "900 K": [0.017, 0.17, 1.7, 16]}, "conductivity_over_relaxation_time_by_axis_1e18_per_ohm_m_s": {"a": {"300 K": [0.0068, 0.068, 0.68, 6.7], "600 K": [0.0065, 0.065, 0.65, 6.2], "900 K": [0.006, 0.06, 0.59, 5.6]}, "b": {"300 K": [0.00075, 0.0075, 0.074, 0.62], "600 K": [0.00062, 0.0062, 0.061, 0.54], "900 K": [0.00054, 0.0054, 0.054, 0.49]}, "c": {"300 K": [0.048, 0.48, 4.8, 47], "600 K": [0.046, 0.46, 4.6, 45], "900 K": [0.044, 0.44, 4.4, 43]}}, "fermi_level_below_the_valence_band_top_eV": {"300 K": [-0.15, -0.09, -0.03, 0.07], "600 K": [-0.34, -0.22, -0.1, 0.05], "900 K": [-0.54, -0.37, -0.18, 0.02]}, "conductivity_mass_in_electron_masses": {"300 K": [1.5, 1.5, 1.5, 1.6], "600 K": [1.6, 1.6, 1.6, 1.6], "900 K": [1.7, 1.7, 1.7, 1.7]}, "seebeck_mass_in_electron_masses": {"300 K": [4.2, 4.2, 4.1, 3.3], "600 K": [3.4, 3.3, 3.3, 2.9], "900 K": [2.9, 2.9, 2.8, 2.6]}, "highest_power_factor_over_relaxation_time_1e10_W_per_m_K2_s": {"300 K": 20, "600 K": 38, "900 K": 50}, "doping_at_that_power_factor_per_cm3": {"300 K": 4e+20, "600 K": 7e+20, "900 K": 1e+21}, "seebeck_coefficient_at_that_power_factor_microvolt_per_K": {"300 K": 168, "600 K": 172, "900 K": 180}, "gap_of_these_bands_eV": 2.85}, "structure": {"cell": {"a": 4.348, "b": 19.109, "c": 5.576}, "sites": [["Cs", "4c", 0, 0.0838, 0.25], ["Ag", "4c", 0, 0.3007, 0.25], ["Cl", "4c", 0, 0.4325, 0.25], ["Cl", "4c", 0, 0.724, 0.25]], "relaxed_in": "r²SCAN+rVV10", "starting_structure": "a measured one from the Crystallography Open Database"}, "ground_state": {"method": "r²SCAN+rVV10", "program": "dft", "energy_above_hull_meV_per_atom": 0, "magnetic_order": "none"}, "notes_on_the_results": {"notes": ["The bands have a gap of 2.85 eV, against a gap of 2.87 eV without spin–orbit coupling.", "Within 0.3 eV of their top, the valence bands have maxima at the zone-boundary point k = (0.5, 0.5, 0.5) (one valley, shared by 2 bands). Here k is in the reciprocal axes of the conventional cell. Valleys with a barrier of under 15 meV between them count as one. Where two bands cross, the interpolation can make the crossing look like a valley.", "The sums count the calculated bands' states within 1.2 eV of the band edges, with BoltzTraP2's limit on the Fermi function's argument (fd._FD_XMAX) set to 60. For the second set, our script finds the mean squared velocity at each energy in bins of 0.005 meV, on up to eight randomly shifted k-meshes.", "BoltzTraP2 interpolated the bands from 943 k-points that symmetry leaves distinct, and misses further points near the edges by about 1 meV. The crystal's lattice planes lie up to 9.6 Å apart, so each k-point near a band edge was put on a line of 16 across the zone, at right angles to those planes. As a check, the sums were repeated with lines of half as many, and with a Fourier series that is smoother from one line to the next, each time with other random shifts. That changes the given tables of Seebeck coefficients and conductivities by 1% or less, with a coefficient's size taken as at least 86 μV/K and at most 500.", "The values without an axis are for grains of all orientations side by side. It can conduct under 5% as well along b as it does at best, so the coefficient there is of little use."]}, "run_times": {"this_property": ["r²SCAN single point, 2 runs (8 atoms): 7 s (40 k-points) and 11 s (160 k-points) on 4 vCPUs (AMD EPYC).", "r²SCAN single point with band energies, 4 runs (8 atoms, 40 k-points): from 6 s (bands at 10 k-points) to 14 s (bands at 76 k-points) on 4 vCPUs (AMD EPYC), summing to 37 s.", "r²SCAN+SOC single point with band energies, 3 runs (8 atoms, 40 k-points): from 14 s (bands at 43 k-points) to 27 s (bands at 150 k-points) on 16 vCPUs (AMD EPYC), summing to 65 s.", "r²SCAN+SOC single point with band energies, 3 runs (8 atoms, 40 k-points, bands at 212 k-points): 95 s to 3.6 min each on 4 vCPUs (Intel Xeon), summing to 8.2 min.", "BoltzTraP2, band interpolation and Boltzmann transport, 3 runs (8 atoms, 8 bands): from 12 s (501 irreducible k-points) to 17 s (943 irreducible k-points) on 4 vCPUs (AMD EPYC), summing to 43 s.", "BoltzTraP2, band interpolation and search for valleys (8 atoms, 8 bands, 313 irreducible k-points): 3 s on 4 vCPUs (AMD EPYC).", "Together these used 57 vCPU-minutes."]}}